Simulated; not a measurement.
{"formula": "NaInNpBr6", "space_group": "P-31c", "property": "magnetic ground state among collinear orders", "method": {"name": "r²SCAN+rVV10", "program": "dft", "known_error": "On compounds of Ce, Yb and the actinides in our tests, it told rightly whether a magnet has a net moment or is an antiferromagnet in 29 of 41, and gave moments to 30 of 43 that have no magnetic order."}, "notes": ["The moments are spins alone, and a site's is that within a sphere whose radius is about 0.4 of its atom's shortest bond.", "The values with spin–orbit coupling rest on a further run, with no atom moved and the spins started along c. All the others leave it out. A small change in an actinide's spin doesn't show that the coupling matters little.", "A partly filled 5f shell has several states in r²SCAN, and a calculation can end in one that is up to 0.1 eV per atom above the lowest, with another gap and another ranking of the magnetic orders.", "The moments on neptunium are the spins alone, without the orbital moment, which opposes the spin and is usually as large or larger. The real moments on neptunium, and their order, may be quite different, or they may vanish.", "r²SCAN puts the filled 5f levels of neptunium too high and the empty ones too low, so the real gap may be much wider than r²SCAN's, as it was by 1.5 to 2 eV in our tests of three dioxides."], "caution": "Some of these results are doubtful; see the notes after them.", "values": {"magnetic_order": "ferromagnetic", "kind_of_order_is_decided_in_this_method": false, "net_moment_μB_per_formula_unit": 3.0, "magnetisation_T": 0.11, "site_moments_μB": {"Np": 3.01, "Br": -0.03}, "with_spin_orbit": {"sizes_of_spin_moments_μB": {"Np": 2.85}, "net_spin_moment_μB_per_formula_unit": 2.88}, "without_it_on_the_same_k_points": {"sizes_of_spin_moments_μB": {"Np": 3.01}, "net_spin_moment_μB_per_formula_unit": 3.0}, "list_of_orders": [{"order": "spins opposed in 2/3 of the Np–Np pairs at 7.36 Å and 1/3 at 7.93 Å", "energy_meV_per_magnetic_atom": -0.2}, {"order": "spins opposed in none of the Np–Np pairs at 7.36 Å and half at 7.93 Å", "energy_meV_per_magnetic_atom": -0.1}, {"order": "parallel spins", "energy_meV_per_magnetic_atom": 0}, {"order": "spins opposed in 2/3 of the Np–Np pairs at 7.36 Å and half at 7.93 Å", "energy_meV_per_magnetic_atom": 0.0}]}, "structure": {"cell": {"a": 7.363, "c": 13.378}, "sites": [["Na", "2c", "1/3", "2/3", 0.25], ["In", "2b", 0, 0, 0], ["Np", "2d", "2/3", "1/3", 0.25], ["Br", "12i", 0.0162, 0.3703, 0.63]], "relaxed_in": "r²SCAN+rVV10", "starting_structure": "a calculated one from the Alexandria database"}, "ground_state": {"method": "r²SCAN+rVV10", "program": "dft", "energy_above_hull_meV_per_atom": 107}, "notes_on_the_results": {"notes": ["By their coarse meshes of k-points, the list's energies can be several meV off.", "The magnetic order is undecided, since the lowest states are too close to rank with confidence. One of them has opposed spins and no net moment, and the values are for another.", "No state is clearly lower than this one, of those found from six collinear starts. The list's distances and energies, per Np, are from rougher runs with fewer k-points, on the structure relaxed from parallel spins. With the full k-points, and relaxed only where that promised a gain, the best other state lies 0.2 meV per Np lower. That is so slight that parallel spins are shown by convention. The gap depends on the order: in r²SCAN+rVV10 and on the same k-points, another state, with opposed spins and no net moment, has a gap that is 0.11 eV wider. The list leaves out further states, from +163 up."]}}